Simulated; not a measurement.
{"formula": "Ca2Co5Si4", "space_group": "Fmmm", "property": "relaxed structure and formation energy", "method": {"name": "r²SCAN", "program": "dft", "known_error": "On magnetic metals in our tests, it missed measured formation enthalpies by 0.08 eV per atom and volumes by 2% on average. Its competing phases and elements may have used any of our builds. Put on one zero, their energies agreed within 0.13 meV per atom in nine of ten, but about one magnetic run in fifty ended in another state."}, "notes": ["A learned potential took the relaxation's first steps, and DFT finished it. No distortion of lower symmetry was looked for, except any that an order of spins or orbitals brings, so the crystal may be unstable against one.", "The hull is built from a list of measured and predicted phases of these elements, in the same method. Most of those were relaxed by a learned potential and then loosely by DFT, which in a few left the potential's cell as it was.", "In our tests the cohesive energies of 22 transition metals missed by 0.4 eV per atom on average, and a compound carries its elements' errors in proportion.", "The states at the Fermi level are averaged over about 0.1 eV.", "A label such as Co1 counts that element's sites, in the structure's order.", "The formation energy is relative to fcc Ca, ferromagnetic fcc Co (lower in r²SCAN than its usual form) and diamond Si.", "Our list of phases has no other structure of this formula, so none was compared.", "r²SCAN puts the magnetic metals Cr, Fe and Co too low in energy beside many of their compounds, so one that has been made can seem unstable, most of all where that element is among its competing phases. In our tests, the formation energies of CoSb, Co₂P, Zr₂Co, HfCo₂, FeGe, FeSi and Cr₃Si lay about 0.1 to 0.2 eV per atom above measured ones, but those of Pt's alloys with Cr or Fe (CrPt₃, FePt, FePt₃ and Fe₃Pt) lay about as far below.", "r²SCAN can give a metal moments that are too large, or that the real one lacks, and can choose the wrong order."], "structure": {"cell": {"a": 5.427, "b": 9.532, "c": 12.526}, "sites": [["Ca", "8i", 0, 0, 0.3674], ["Co", "4a", 0, 0, 0], ["Co", "8e", 0.25, 0.25, 0], ["Co", "8f", 0.25, 0.25, 0.25], ["Si", "16m", 0, 0.1526, 0.1311]], "relaxed_in": "r²SCAN", "before_relaxation": {"source": "a calculated one from the Alexandria database", "space_group": "Fmmm", "cell": {"a": 5.362, "b": 9.353, "c": 13.047}, "sites": [["Ca", "8i", 0, 0, 0.3688], ["Co", "4a", 0, 0, 0], ["Co", "8e", 0.25, 0.25, 0], ["Co", "8f", 0.25, 0.25, 0.25], ["Si", "16m", 0, 0.1572, 0.1295]]}}, "values": {"formation_energy_eV_per_atom": -0.415, "energy_above_hull_meV_per_atom": 83, "cohesive_energy_eV_per_atom": 4.64, "band_gap_eV": 0.0, "states_at_fermi_level_per_eV_per_atom": 0.32, "unenhanced_sommerfeld_coefficient_mJ_per_K2_per_mol_of_atoms": 0.76, "density_g_per_cm3": 4.99, "volume_Å3_per_atom": 14.73, "magnetic_order": "antiferromagnetic", "kind_of_order_is_decided_in_this_method": true, "net_moment_μB_per_formula_unit": 0.0, "dimensions_of_bonding": 3, "is_polar": false, "nearest_neighbours_Å": {"Co–Si": 2.19, "Ca–Si": 3.08}, "neighbours": {"Ca": "8 Si (4 at 3.08, 2 at 3.30 and 2 at 3.31 Å), 10 Co (4 at 3.11, 2 at 3.18 and 4 at 3.21 Å) and 1 Ca at 3.32 Å", "Co1": "4 Si at 2.19 Å, 4 Co at 2.74 Å and 4 Ca at 3.18 Å", "Co2": "4 Si at 2.32 Å, 4 Co (2 at 2.71 and 2 at 2.74 Å) and 4 Ca at 3.21 Å [2 more Co at 3.13 Å]", "Co3": "4 Si at 2.22 Å, 2 Co at 2.71 Å and 4 Ca at 3.11 Å", "Si": "5 Co (1 at 2.19, 2 at 2.22 and 2 at 2.32 Å), 4 Si (1 at 2.91, 1 at 3.28 and 2 at 3.29 Å) and 4 Ca (2 at 3.08, 1 at 3.30 and 1 at 3.31 Å)"}, "lowest_mixture_of_other_formulas": [{"formula": "CaCo2Si2", "space_group": "I4/mmm", "share_of_atoms": 0.909, "formation_energy_eV_per_atom": -0.547, "structure_is_from": "the Materials Project"}, {"formula": "Co", "share_of_atoms": 0.091}], "energy_above_that_mixture_meV_per_atom": 83}, "run_times": {"relaxation_and_ground_state": ["The learned potential PET-OMat, first guess at the structure, which DFT may not use (11 atoms): 9 s on 4 vCPUs (AMD EPYC).", "r²SCAN single point, 11 runs (11 atoms): from 11 s (240 k-points, light settings) to 27 s (240 k-points, spin-polarised, light settings) on 4 vCPUs, summing to 3.4 min.", "r²SCAN single point, 11 runs: from 13 s (11 atoms, 640 k-points) to 71 s (22 atoms, 320 k-points, spin-polarised) on 16 vCPUs, summing to 4.3 min.", "r²SCAN relaxation, 6 runs (spin-polarised): from 17 s (11 atoms, 240 k-points, 6 steps) to 41 s (22 atoms, 120 k-points, 6 steps) on 16 vCPUs (AMD EPYC), summing to 2.4 min.", "r²SCAN single point with band energies (22 atoms, 320 k-points, bands at 150 k-points, spin-polarised): 70 s on 16 vCPUs (AMD EPYC).", "Together these used 2.3 vCPU-hours."]}}